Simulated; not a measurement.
{"formula": "BaSrSn2Se4", "space_group": "P2/m", "property": "lattice thermal conductivity", "of": {"temperature_K": 300}, "method": {"name": "harmonic phonons by finite displacements in r²SCAN+rVV10", "program": "Our DFT code for the forces and phonopy 4.13 for the interpolation, with our own scripts for the force constants and sums", "known_error": "In our tests of r²SCAN, 11 of 136 crystals with a measured structure had an imaginary mode, and in 7 crystals whose lowest mode was at 20i to 73i cm⁻¹, VASP's lay within 9 cm⁻¹ of it."}, "notes": ["Wavevectors q are in the reciprocal axes of the conventional cell.", "The values leave out spin–orbit coupling.", "The remaining notes are on the crystal's structure and ground state.", "The gap in r²SCAN+rVV10 is typically 20 to 30% too narrow, by our tests."], "caution": "Some of these results are doubtful; see the notes after them.", "values": {"conductivity_W_per_m_K": null}, "structure": {"cell": {"a": 7.642, "b": 4.406, "c": 7.652, "beta": 109.38}, "sites": [["Ba", "1a", 0, 0, 0], ["Sr", "1e", 0.5, 0.5, 0], ["Sn", "1f", 0, 0.5, 0.5], ["Sn", "1g", 0.5, 0, 0.5], ["Se", "2m", 0.2537, 0, 0.74], ["Se", "2n", 0.2622, 0.5, 0.2644]], "relaxed_in": "r²SCAN+rVV10", "starting_structure": "a calculated one from the Alexandria database"}, "ground_state": {"method": "r²SCAN+rVV10", "program": "our DFT code", "energy_above_hull_meV_per_atom": 104, "magnetic_order": "none"}, "notes_on_the_results": {"notes": ["No conductivity was calculated, since the Boltzmann equation needs every phonon to be real.", "There are imaginary modes at 6 of the 8 wavevectors that were calculated. The lowest calculated mode is 38i cm⁻¹ at q = (0, 1/2, 0). It has 68% of its kinetic energy on Sn and 28% on Se. Sn moves furthest. So the crystal would distort at 0 K, unless zero-point motion prevents it. Heat can make such a structure stable, which harmonic phonons can't show."]}, "run_times": {"this_property": ["Our DFT code, r²SCAN+rVV10 single point, 25 runs (8 atoms, 96 k-points): 31 to 62 s each on 4 vCPUs (Intel Xeon), summing to 20 min.", "Our DFT code, r²SCAN+rVV10 single point, 53 runs (16 atoms, 48 k-points): 8 to 60 s each on 16 vCPUs, summing to 17 min.", "Our DFT code, r²SCAN DFPT permittivity and Born charges with their ground state (8 atoms, 96 k-points, further k-points of its own for the field's response): 42 s on 16 vCPUs (Intel Xeon).", "phonopy, phonon spectrum and thermal properties from given force constants (8 atoms): 2 s on 4 vCPUs (Intel Xeon).", "phonopy, phonon density of states from given force constants (8 atoms): 2 s on 4 vCPUs (Intel Xeon).", "Together these used 6.2 vCPU-hours."]}}